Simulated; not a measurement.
{"formula": "Ag4TiSe4", "space_group": "I-42m", "property": "large polarons", "method": {"name": "r²SCAN+rVV10, by Fröhlich's model and Feynman's solution of it, from the band masses, the Born charges and the vibrations at Γ, with the response to a field in r²SCAN", "program": "dft", "known_error": "In our tests on six simple semiconductors and halides, the electrons' coupling lay within 20% of the value that follows from measurements in five (listed by Devreese, arXiv:cond-mat/0004497) and was half of it in CuCl (whose measured phonon we took from memory), and holes, edges of d or f bands and compounds of Pb, Bi or Po weren't tested."}, "notes": ["Spin–orbit coupling is left out. Where an edge is made of the levels of Se, other than s levels, it can change that carrier's mass severalfold, and the other values change with the mass.", "Masses are in electron masses, at the polar phonons' energy from each band edge, and α is the Fröhlich coupling. The model leaves out short-range forces, which can trap a carrier whatever its α.", "Here k is in the reciprocal vectors of the cell that is given.", "The remaining notes are on the crystal's structure and ground state.", "r²SCAN+rVV10 puts Cu's and Ag's filled d levels too high, so such a compound's gap is typically 0.6 to 1.1 eV too narrow, and can close."], "caution": "Some of these results are doubtful; see the notes after them.", "values": {"electron_frohlich_coupling": null, "electron_polaron_binding_meV": null, "electron_polaron_mass_m_e": null, "hole_frohlich_coupling": null, "hole_polaron_binding_meV": null, "hole_polaron_mass_m_e": null, "mean_longitudinal_polar_phonon_meV": null}, "structure": {"cell": {"a": 6.206, "c": 11.346}, "sites": [["Ag", "4c", 0, 0.5, 0], ["Ag", "4e", 0, 0, 0.2792], ["Ti", "2a", 0, 0, 0], ["Se", "8i", 0.226, 0.226, 0.1256]], "relaxed_in": "r²SCAN+rVV10", "starting_structure": "a calculated one, made by putting other elements into a structure from the Materials Project or the Crystallography Open Database and relaxing it with the learned potential PET-OMat"}, "ground_state": {"method": "r²SCAN+rVV10", "program": "dft", "energy_above_hull_meV_per_atom": 61, "magnetic_order": "none"}, "notes_on_the_results": {"notes": ["A vibration at Γ is too near zero to tell whether the crystal would distort. It lies at 17i cm⁻¹, and its kinetic energy is 72% Ag and 28% Se.", "ε∞ is 7.85. What follows is for the undistorted crystal, and leaves out any vibration that stays imaginary with the long wave's own field. By the others, 1/ε∞ − 1/ε₀, as a mean over directions, is 0.0188. The longitudinal polar modes that screen most lie between 14 and 39 meV. Of all this, only ε∞ counts as a value.", "Electrons, at the zone-boundary point k = (0, 0, 1): the conductivity mass is 1.5, and α uses ⟨√m⟩² = 1.5. Summed over the polar modes, α is 0.57, and with a mean phonon of 24 meV the length √(ħ/2mω) is 10.3 Å. The polaron is bound by 13.8 meV, and its mass is 1.6. None of these numbers for the electrons counts as a value, since the crystal may distort.", "Holes, at the zone-boundary point k = (0.5, 0.5, 0.5): the conductivity mass is 1.5, and α uses ⟨√m⟩² = 1.9. Summed over the polar modes, α is 0.68, and with a mean phonon of 24 meV the length √(ħ/2mω) is 9.2 Å. The polaron is bound by 16.1 meV, and its mass is 1.8. With the band's anisotropy, the coupling is taken to add to the polaron's mass as α = 0.90 would in a round band. By direction and band, the masses run from about 0.96 to 17 or more, so one mass stands for them only roughly. None of these numbers for the holes counts as a value, since the crystal may distort.", "With so narrow a calculated gap, ε∞ and a light band's mass can be far off, and the polarons' values with them."]}, "run_times": {"this_property": ["r²SCAN+rVV10 finite-difference Γ-point phonons with their ground state (9 atoms, 75 k-points): 76 s on 16 vCPUs (Intel Xeon).", "r²SCAN DFPT permittivity and Born charges with their ground state (9 atoms, 75 k-points, further k-points of its own for the field's response): 17 s on 16 vCPUs (AMD EPYC).", "r²SCAN+rVV10 single point with band energies, 3 runs (9 atoms, 75 k-points): from 10 s (bands at 7 k-points) to 32 s (bands at 49 k-points) on 4 vCPUs (Intel Xeon), summing to 73 s.", "Together these used 30 vCPU-minutes."]}}